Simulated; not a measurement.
{"formula": "ZrFe2SiC", "space_group": "Cmcm", "property": "relaxed structure and formation energy", "method": {"name": "r²SCAN", "program": "dft", "known_error": "On magnetic metals in our tests, it missed measured formation enthalpies by 0.08 eV per atom and volumes by 2% on average. Its competing phases and elements may have used one too. Put on one zero, their energies agreed within 0.13 meV per atom in nine of ten, but about one magnetic run in fifty ended in another state."}, "notes": ["A learned potential took the relaxation's first steps, and DFT finished it. No distortion of lower symmetry was looked for, except any that an order of spins or orbitals brings, so the crystal may be unstable against one.", "The hull is built from a list of measured and predicted phases of these elements, in the same method. Most of those were relaxed by a learned potential and then loosely by DFT, which in a few left the potential's cell as it was.", "In our tests the cohesive energies of 22 transition metals missed by 0.4 eV per atom on average, and a compound carries its elements' errors in proportion.", "The states at the Fermi level are averaged over about 0.1 eV.", "Our list of phases has no other structure of this formula, so none was compared.", "r²SCAN puts the magnetic metals Cr, Fe and Co too low in energy beside many of their compounds, so one that has been made can seem unstable, most of all where that element is among its competing phases. In our tests, the formation energies of CoSb, Co₂P, Zr₂Co, HfCo₂, FeGe, FeSi and Cr₃Si lay about 0.1 to 0.2 eV per atom above measured ones, but those of Pt's alloys with Cr or Fe (CrPt₃, FePt, FePt₃ and Fe₃Pt) lay about as far below.", "r²SCAN can give a metal moments that are too large, or that the real one lacks, and can choose the wrong order."], "values": {"formation_energy_eV_per_atom": -0.444, "energy_above_hull_meV_per_atom": 99, "cohesive_energy_eV_per_atom": 5.9, "band_gap_eV": 0.0, "states_at_fermi_level_per_eV_per_atom": 0.36, "unenhanced_sommerfeld_coefficient_mJ_per_K2_per_mol_of_atoms": 0.84, "density_g_per_cm3": 6.44, "volume_Å3_per_atom": 12.53, "magnetic_order": "antiferromagnetic", "kind_of_order_is_decided_in_this_method": true, "net_moment_μB_per_formula_unit": 0.0, "dimensions_of_bonding": 3, "is_polar": false, "nearest_neighbours_Å": {"Fe–C": 1.8, "Fe–Si": 2.31, "Zr–C": 2.46}, "neighbours": {"Zr": "4 C at 2.46 Å, 3 Si at 2.94 Å, 8 Fe (4 at 3.02 and 4 at 3.07 Å) and 4 Zr (2 at 3.41 and 2 at 3.53 Å) [2 more Fe at 3.45 Å]", "Fe": "1 C at 1.80 Å, 3 Si (2 at 2.31 and 1 at 2.34 Å), 3 Fe (2 at 2.60 and 1 at 2.70 Å) and 4 Zr (2 at 3.02 and 2 at 3.07 Å)", "Si": "6 Fe (4 at 2.31 and 2 at 2.34 Å) and 3 Zr at 2.94 Å", "C": "2 Fe at 1.80 Å (180° apart) and 4 Zr at 2.46 Å [CFe₂Zr₄ octahedron]"}, "shortest_distances_of_other_pairs_Å": {"Si–Si": 3.41}, "lowest_mixture_of_other_formulas": [{"formula": "ZrC", "space_group": "Fm-3m", "share_of_atoms": 0.4, "formation_energy_eV_per_atom": -1.003, "structure_is_from": "the Materials Project"}, {"formula": "Fe3Si", "space_group": "Pm-3n", "share_of_atoms": 0.4, "formation_energy_eV_per_atom": -0.217, "structure_is_from": "our own calculations"}, {"formula": "FeSi", "space_group": "P2_13", "share_of_atoms": 0.2, "formation_energy_eV_per_atom": -0.276, "structure_is_from": "the Materials Project"}], "energy_above_that_mixture_meV_per_atom": 99}, "structure": {"cell": {"a": 3.41, "b": 10.677, "c": 6.883}, "sites": [["Zr", "4c", 0, 0.4622, 0.25], ["Fe", "8f", 0, 0.1649, 0.054], ["Si", "4c", 0, 0.738, 0.25], ["C", "4a", 0, 0, 0]], "relaxed_in": "r²SCAN", "before_relaxation": {"source": "a calculated one, made by putting other elements into a structure from the Materials Project or the Crystallography Open Database and relaxing it with the learned potential PET-OMat", "space_group": "Cmcm", "cell": {"a": 3.575, "b": 10.304, "c": 6.616}, "sites": [["Zr", "4c", 0, 0.4515, 0.25], ["Fe", "8f", 0, 0.1652, 0.0582], ["Si", "4c", 0, 0.7313, 0.25], ["C", "4a", 0, 0, 0]]}}, "notes_on_the_results": {"notes": ["Through its 4 C, Zr shares edges with 4 Zr, and corners with 4 Zr (Zr–C–Zr 180°). That count leaves out Fe and Si.", "The formation energy is relative to ω-Zr (lower in r²SCAN than its usual form), ferromagnetic bcc Fe, diamond Si and graphite.", "The Fe₃Si in the mixture lies 15 meV per atom below a measured form, which is in space group Fm-3m (COD 9015475)."]}, "run_times": {"relaxation_and_ground_state": ["The learned potential PET-OMat, first guess at the structure, which DFT may not use (10 atoms): 9 s on 4 vCPUs (Intel Xeon).", "r²SCAN single point, 17 runs: from 12 s (10 atoms, 80 k-points, spin-polarised) to 98 s (10 atoms, 400 k-points, spin-polarised, light settings) on 4 vCPUs, summing to 12 min.", "r²SCAN single point, 12 runs (spin-polarised, light settings): from 11 s (10 atoms, 400 k-points) to 34 s (20 atoms, 200 k-points) on 16 vCPUs (AMD EPYC), summing to 4.0 min.", "r²SCAN single point (20 atoms, 200 k-points, spin-polarised, light settings): 3 s on one H100 GPU.", "r²SCAN relaxation, 4 runs (spin-polarised): from 10 s (10 atoms, 288 k-points, 3 steps) to 44 s (20 atoms, 162 k-points, 7 steps) on 16 vCPUs (AMD EPYC), summing to 94 s.", "r²SCAN relaxation, 5 runs (spin-polarised): from 35 s (10 atoms, 324 k-points, 5 steps) to 2.0 min (20 atoms, 162 k-points, 9 steps) on 4 vCPUs, summing to 6.3 min.", "r²SCAN relaxation (20 atoms, 160 k-points, spin-polarised, 8 steps): 5 s on one H100 GPU.", "r²SCAN single point (10 atoms, 400 k-points, spin-polarised, light settings): 94 s on 16 vCPUs (AMD EPYC).", "r²SCAN single point with band energies (20 atoms, 384 k-points, bands at 170 k-points, spin-polarised): 4 s on one H100 GPU.", "Together these used 3.2 vCPU-hours and 13 s of an H100."]}}